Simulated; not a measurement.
{"series": "A free film of a compound in the phase antipolar orthorhombic (Pbca) with (001) faces, 6 layers of cations thick, at its crystal's own lattice, with 2 × (HF taken up) on each face of the cell", "what_changes": "the compound", "about": "These values are gathered from the members' own records, and the series may have further members that aren't given here. A pair of members is compared in the methods that have both. The methods disagree on it if two put it in opposite orders, each by more than any stated margin, and it's otherwise too close to tell if one is within that margin. Signs are counted likewise. A percentage is null where the mean size is within the margin. Agreement between methods doesn't show that they're right.", "quantities": [{"quantity": "the mean surface energy of its two faces, against free HF at 0 K, in J/m²", "methods_and_checks": ["Single points, in VASP unless another code is named, on r²SCAN+rVV10 structures that the learned potential PET-MAD searched, at 0 K with static nuclei. One-shot HSE06 is HSE06's energy and levels on r²SCAN+rVV10's orbitals, without self-consistency. It hasn't been checked against measurements. A search with twice the effort, from another seed, found a lower form, by over 0.02 J/m², in 3 of 34 films with an ending or moved ions that keep their phase. The largest gain was 0.09 J/m², or 8% of their mean surface energy. The records give the forms so found, but a film with no such start may have missed as much."], "members": [{"member": "HfO2", "note": "The bare film that its change counts from lies on another cut of the crystal, so that change includes rearranging the film from one cut to the other. The bare film that its change counts from is only metastable, 0.16 J/m² over one that has left the phase, in r²SCAN+rVV10.", "r²SCAN+rVV10": 0.341, "r²SCAN": 0.152, "PBEsol": 0.174, "LDA": 0.233, "one-shot HSE06": 0.102}, {"member": "ZrO2", "note": "The bare film that its change counts from lies on another cut of the crystal, so that change includes rearranging the film from one cut to the other. The bare film that its change counts from is only metastable, 0.16 J/m² over one that has left the phase, in r²SCAN+rVV10.", "r²SCAN+rVV10": 0.286, "r²SCAN": 0.114, "PBEsol": 0.139, "LDA": 0.2, "one-shot HSE06": 0.081}, {"member": "Hf0.5Zr0.5O2", "note": "The bare film that its change counts from lies on another cut of the crystal, so that change includes rearranging the film from one cut to the other. The bare film that its change counts from is only metastable, 0.16 J/m² over one that has left the phase, in r²SCAN+rVV10.", "r²SCAN+rVV10": 0.309, "r²SCAN": 0.129, "PBEsol": 0.154, "LDA": 0.214, "one-shot HSE06": 0.086}], "agreement": {"margin": 0.02, "all methods": {"on_each_member's_sign": {"agree": 3, "disagree": 0}, "on_each_pair's_order": {"agree": 1, "disagree": 0, "too_close_to_tell": 2}}, "r²SCAN against r²SCAN+rVV10": {"on_each_member's_sign": {"agree": 3, "disagree": 0}, "on_each_pair's_order": {"agree": 2, "disagree": 0, "too_close_to_tell": 1}, "mean_difference": -0.18, "mean_absolute_difference_as_percent_of_the_mean_size": 57.8, "mean_absolute_difference_in_changes_between_members_as_percent_of_their_mean_size": 30.9}, "PBEsol against r²SCAN+rVV10": {"on_each_member's_sign": {"agree": 3, "disagree": 0}, "on_each_pair's_order": {"agree": 1, "disagree": 0, "too_close_to_tell": 2}, "mean_difference": -0.156, "mean_absolute_difference_as_percent_of_the_mean_size": 50.1, "mean_absolute_difference_in_changes_between_members_as_percent_of_their_mean_size": 36.4}, "LDA against r²SCAN+rVV10": {"on_each_member's_sign": {"agree": 3, "disagree": 0}, "on_each_pair's_order": {"agree": 1, "disagree": 0, "too_close_to_tell": 2}, "mean_difference": -0.0963, "mean_absolute_difference_as_percent_of_the_mean_size": 30.9, "mean_absolute_difference_in_changes_between_members_as_percent_of_their_mean_size": 40.0}, "one-shot HSE06 against r²SCAN+rVV10": {"on_each_member's_sign": {"agree": 3, "disagree": 0}, "on_each_pair's_order": {"agree": 1, "disagree": 0, "too_close_to_tell": 2}, "mean_difference": -0.222, "mean_absolute_difference_as_percent_of_the_mean_size": 71.3, "mean_absolute_difference_in_changes_between_members_as_percent_of_their_mean_size": 61.8}}}, {"quantity": "the film's energy over the compound's usual crystal, against free HF at 0 K, in meV per cation", "methods_and_checks": ["Single points, in VASP unless another code is named, on r²SCAN+rVV10 structures that the learned potential PET-MAD searched, at 0 K with static nuclei. One-shot HSE06 is HSE06's energy and levels on r²SCAN+rVV10's orbitals, without self-consistency. It hasn't been checked against measurements. A search with twice the effort, from another seed, found a lower form, by over 0.02 J/m², in 3 of 34 films with an ending or moved ions that keep their phase. The largest gain was 0.09 J/m², or 8% of their mean surface energy. The records give the forms so found, but a film with no such start may have missed as much."], "members": [{"member": "HfO2", "note": "The bare film that its change counts from lies on another cut of the crystal, so that change includes rearranging the film from one cut to the other. The bare film that its change counts from is only metastable, 0.16 J/m² over one that has left the phase, in r²SCAN+rVV10.", "r²SCAN+rVV10": 116.1, "r²SCAN": 85.3, "PBEsol": 89.2, "LDA": 91.9, "one-shot HSE06": 84.6}, {"member": "ZrO2", "note": "The bare film that its change counts from lies on another cut of the crystal, so that change includes rearranging the film from one cut to the other. The bare film that its change counts from is only metastable, 0.16 J/m² over one that has left the phase, in r²SCAN+rVV10.", "r²SCAN+rVV10": 99.8, "r²SCAN": 71.2, "PBEsol": 79.3, "LDA": 81.4, "one-shot HSE06": 76.8}, {"member": "Hf0.5Zr0.5O2", "note": "The bare film that its change counts from lies on another cut of the crystal, so that change includes rearranging the film from one cut to the other. The bare film that its change counts from is only metastable, 0.16 J/m² over one that has left the phase, in r²SCAN+rVV10.", "r²SCAN+rVV10": 106.4, "r²SCAN": 76.6, "PBEsol": 83.2, "LDA": 85.8, "one-shot HSE06": 78.6}], "agreement": {"margin": 3.0, "all methods": {"on_each_member's_sign": {"agree": 3, "disagree": 0}, "on_each_pair's_order": {"agree": 2, "disagree": 0, "too_close_to_tell": 1}}, "r²SCAN against r²SCAN+rVV10": {"on_each_member's_sign": {"agree": 3, "disagree": 0}, "on_each_pair's_order": {"agree": 3, "disagree": 0}, "mean_difference": -29.7, "mean_absolute_difference_as_percent_of_the_mean_size": 27.7, "mean_absolute_difference_in_changes_between_members_as_percent_of_their_mean_size": 13.5}, "PBEsol against r²SCAN+rVV10": {"on_each_member's_sign": {"agree": 3, "disagree": 0}, "on_each_pair's_order": {"agree": 3, "disagree": 0}, "mean_difference": -23.5, "mean_absolute_difference_as_percent_of_the_mean_size": 21.9, "mean_absolute_difference_in_changes_between_members_as_percent_of_their_mean_size": 39.3}, "LDA against r²SCAN+rVV10": {"on_each_member's_sign": {"agree": 3, "disagree": 0}, "on_each_pair's_order": {"agree": 3, "disagree": 0}, "mean_difference": -21.1, "mean_absolute_difference_as_percent_of_the_mean_size": 19.6, "mean_absolute_difference_in_changes_between_members_as_percent_of_their_mean_size": 35.6}, "one-shot HSE06 against r²SCAN+rVV10": {"on_each_member's_sign": {"agree": 3, "disagree": 0}, "on_each_pair's_order": {"agree": 2, "disagree": 0, "too_close_to_tell": 1}, "mean_difference": -27.4, "mean_absolute_difference_as_percent_of_the_mean_size": 25.5, "mean_absolute_difference_in_changes_between_members_as_percent_of_their_mean_size": 52.1}}}, {"quantity": "the film's gap, in eV", "methods_and_checks": ["Single points, in VASP unless another code is named, on r²SCAN+rVV10 structures that the learned potential PET-MAD searched, at 0 K with static nuclei. One-shot HSE06 is HSE06's energy and levels on r²SCAN+rVV10's orbitals, without self-consistency. The crystals' ionisation energies in HSE06, one-shot or self-consistent, against 9 from photoemission on oxides and GaN: 7% off on average (our mark is 10%), and 3 are too large in size; the changes between them are 71% off (mark 50%), and 24 of 27 go the right way. This missed our marks. A search with twice the effort, from another seed, found a lower form, by over 0.02 J/m², in 3 of 34 films with an ending or moved ions that keep their phase. The largest gain was 0.09 J/m², or 8% of their mean surface energy. The records give the forms so found, but a film with no such start may have missed as much. With hydrogen on the faces, the levels depend on which of several nearly tied arrangements is lowest. In 33 of our first 94 watered films with several forms, those within 0.1 eV of each other differed by over 0.5 eV in the vacuum's step, and by up to 1.9 eV, or 30% of an ionisation energy. One-shot gaps are wider than self-consistent ones by 10% in TiO2, 32% in CeO2, and within 5% of them in our other compounds that had both."], "members": [{"member": "HfO2", "note": "The bare film that its change counts from lies on another cut of the crystal, so that change includes rearranging the film from one cut to the other. The bare film that its change counts from is only metastable, 0.16 J/m² over one that has left the phase, in r²SCAN+rVV10.", "r²SCAN+rVV10": 5.01, "one-shot HSE06": 6.27}, {"member": "ZrO2", "note": "The bare film that its change counts from lies on another cut of the crystal, so that change includes rearranging the film from one cut to the other. The bare film that its change counts from is only metastable, 0.16 J/m² over one that has left the phase, in r²SCAN+rVV10.", "r²SCAN+rVV10": 4.45, "one-shot HSE06": 5.69}, {"member": "Hf0.5Zr0.5O2", "note": "The bare film that its change counts from lies on another cut of the crystal, so that change includes rearranging the film from one cut to the other. The bare film that its change counts from is only metastable, 0.16 J/m² over one that has left the phase, in r²SCAN+rVV10.", "r²SCAN+rVV10": 4.66, "one-shot HSE06": 5.91}], "agreement": {"margin": 0.05, "one-shot HSE06 against r²SCAN+rVV10": {"on_each_member's_sign": {"agree": 3, "disagree": 0}, "on_each_pair's_order": {"agree": 3, "disagree": 0}, "mean_difference": 1.25, "mean_absolute_difference_as_percent_of_the_mean_size": 26.6, "mean_absolute_difference_in_changes_between_members_as_percent_of_their_mean_size": 3.6}}}, {"quantity": "the crystal's ionisation energy through the film's faces, as their mean, in eV", "methods_and_checks": ["Single points, in VASP unless another code is named, on r²SCAN+rVV10 structures that the learned potential PET-MAD searched, at 0 K with static nuclei. One-shot HSE06 is HSE06's energy and levels on r²SCAN+rVV10's orbitals, without self-consistency. The crystals' ionisation energies in HSE06, one-shot or self-consistent, against 9 from photoemission on oxides and GaN: 7% off on average (our mark is 10%), and 3 are too large in size; the changes between them are 71% off (mark 50%), and 24 of 27 go the right way. This missed our marks. A search with twice the effort, from another seed, found a lower form, by over 0.02 J/m², in 3 of 34 films with an ending or moved ions that keep their phase. The largest gain was 0.09 J/m², or 8% of their mean surface energy. The records give the forms so found, but a film with no such start may have missed as much. With hydrogen on the faces, the levels depend on which of several nearly tied arrangements is lowest. In 33 of our first 94 watered films with several forms, those within 0.1 eV of each other differed by over 0.5 eV in the vacuum's step, and by up to 1.9 eV, or 30% of an ionisation energy. One-shot gaps are wider than self-consistent ones by 10% in TiO2, 32% in CeO2, and within 5% of them in our other compounds that had both."], "members": [{"member": "HfO2", "note": "The bare film that its change counts from lies on another cut of the crystal, so that change includes rearranging the film from one cut to the other. The bare film that its change counts from is only metastable, 0.16 J/m² over one that has left the phase, in r²SCAN+rVV10.", "r²SCAN+rVV10": 7.32, "one-shot HSE06": 8.08}, {"member": "ZrO2", "note": "The bare film that its change counts from lies on another cut of the crystal, so that change includes rearranging the film from one cut to the other. The bare film that its change counts from is only metastable, 0.16 J/m² over one that has left the phase, in r²SCAN+rVV10.", "r²SCAN+rVV10": 7.33, "one-shot HSE06": 8.08}, {"member": "Hf0.5Zr0.5O2", "note": "The bare film that its change counts from lies on another cut of the crystal, so that change includes rearranging the film from one cut to the other. The bare film that its change counts from is only metastable, 0.16 J/m² over one that has left the phase, in r²SCAN+rVV10.", "r²SCAN+rVV10": 7.31, "one-shot HSE06": 8.07}], "agreement": {"margin": 0.05, "one-shot HSE06 against r²SCAN+rVV10": {"on_each_member's_sign": {"agree": 3, "disagree": 0}, "on_each_pair's_order": {"agree": 0, "disagree": 0, "too_close_to_tell": 3}, "mean_difference": 0.757, "mean_absolute_difference_as_percent_of_the_mean_size": 10.3, "mean_absolute_difference_in_changes_between_members_as_percent_of_their_mean_size": null}}}, {"quantity": "the energy of the change from the bare film, against free HF at 0 K, in eV for each (HF taken up)", "methods_and_checks": ["Single points, in VASP unless another code is named, on r²SCAN+rVV10 structures that the learned potential PET-MAD searched, at 0 K with static nuclei. One-shot HSE06 is HSE06's energy and levels on r²SCAN+rVV10's orbitals, without self-consistency. It hasn't been checked against measurements. A search with twice the effort, from another seed, found a lower form, by over 0.02 J/m², in 3 of 34 films with an ending or moved ions that keep their phase. The largest gain was 0.09 J/m², or 8% of their mean surface energy. The records give the forms so found, but a film with no such start may have missed as much."], "members": [{"member": "HfO2", "note": "The bare film that its change counts from lies on another cut of the crystal, so that change includes rearranging the film from one cut to the other. The bare film that its change counts from is only metastable, 0.16 J/m² over one that has left the phase, in r²SCAN+rVV10.", "r²SCAN+rVV10": -3.035, "r²SCAN": -2.879, "PBEsol": -2.592, "LDA": -2.892, "one-shot HSE06": -2.682}, {"member": "ZrO2", "note": "The bare film that its change counts from lies on another cut of the crystal, so that change includes rearranging the film from one cut to the other. The bare film that its change counts from is only metastable, 0.16 J/m² over one that has left the phase, in r²SCAN+rVV10.", "r²SCAN+rVV10": -2.787, "r²SCAN": -2.634, "PBEsol": -2.358, "LDA": -2.667, "one-shot HSE06": -2.468}, {"member": "Hf0.5Zr0.5O2", "note": "The bare film that its change counts from lies on another cut of the crystal, so that change includes rearranging the film from one cut to the other. The bare film that its change counts from is only metastable, 0.16 J/m² over one that has left the phase, in r²SCAN+rVV10.", "r²SCAN+rVV10": -2.907, "r²SCAN": -2.754, "PBEsol": -2.471, "LDA": -2.774, "one-shot HSE06": -2.573}], "agreement": {"margin": 0.03, "all methods": {"on_each_member's_sign": {"agree": 3, "disagree": 0}, "on_each_pair's_order": {"agree": 3, "disagree": 0}}, "r²SCAN against r²SCAN+rVV10": {"on_each_member's_sign": {"agree": 3, "disagree": 0}, "on_each_pair's_order": {"agree": 3, "disagree": 0}, "mean_difference": 0.154, "mean_absolute_difference_as_percent_of_the_mean_size": 5.3, "mean_absolute_difference_in_changes_between_members_as_percent_of_their_mean_size": 1.2}, "PBEsol against r²SCAN+rVV10": {"on_each_member's_sign": {"agree": 3, "disagree": 0}, "on_each_pair's_order": {"agree": 3, "disagree": 0}, "mean_difference": 0.436, "mean_absolute_difference_as_percent_of_the_mean_size": 15.0, "mean_absolute_difference_in_changes_between_members_as_percent_of_their_mean_size": 5.6}, "LDA against r²SCAN+rVV10": {"on_each_member's_sign": {"agree": 3, "disagree": 0}, "on_each_pair's_order": {"agree": 3, "disagree": 0}, "mean_difference": 0.132, "mean_absolute_difference_as_percent_of_the_mean_size": 4.5, "mean_absolute_difference_in_changes_between_members_as_percent_of_their_mean_size": 9.3}, "one-shot HSE06 against r²SCAN+rVV10": {"on_each_member's_sign": {"agree": 3, "disagree": 0}, "on_each_pair's_order": {"agree": 3, "disagree": 0}, "mean_difference": 0.335, "mean_absolute_difference_as_percent_of_the_mean_size": 11.5, "mean_absolute_difference_in_changes_between_members_as_percent_of_their_mean_size": 13.7}}}, {"quantity": "the mean surface stress, in N/m", "methods_and_checks": ["Single points, in VASP unless another code is named, on r²SCAN+rVV10 structures that the learned potential PET-MAD searched, at 0 K with static nuclei. One-shot HSE06 is HSE06's energy and levels on r²SCAN+rVV10's orbitals, without self-consistency. It hasn't been checked against measurements. A search with twice the effort, from another seed, found a lower form, by over 0.02 J/m², in 3 of 34 films with an ending or moved ions that keep their phase. The largest gain was 0.09 J/m², or 8% of their mean surface energy. The records give the forms so found, but a film with no such start may have missed as much."], "members": [{"member": "HfO2", "note": "The bare film that its change counts from lies on another cut of the crystal, so that change includes rearranging the film from one cut to the other. The bare film that its change counts from is only metastable, 0.16 J/m² over one that has left the phase, in r²SCAN+rVV10.", "r²SCAN+rVV10": 0.38}, {"member": "ZrO2", "note": "The bare film that its change counts from lies on another cut of the crystal, so that change includes rearranging the film from one cut to the other. The bare film that its change counts from is only metastable, 0.16 J/m² over one that has left the phase, in r²SCAN+rVV10.", "r²SCAN+rVV10": 0.45}, {"member": "Hf0.5Zr0.5O2", "note": "The bare film that its change counts from lies on another cut of the crystal, so that change includes rearranging the film from one cut to the other. The bare film that its change counts from is only metastable, 0.16 J/m² over one that has left the phase, in r²SCAN+rVV10.", "r²SCAN+rVV10": 0.42}]}]}